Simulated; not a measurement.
{"formula": "Y2PdAl6", "space_group": "P-3m1", "property": "Bader charges", "method": {"name": "r²SCAN, with Bader's analysis of the density", "program": "our DFT code", "known_error": "In our tests on over 100 crystals, our DFT code's and VASP's mean charges of an element differed by 0.01 e in the median, and by about 0.3 e at most, in perchlorates, where our DFT code's match a calculation with all the electrons."}, "notes": ["A Bader charge is not an oxidation state: in a salt it's usually smaller, and in an alloy it also counts how the atoms share the space.", "Our own script averages the atoms' charges, and gives any maximum of the density on a bond between two like atoms of a non-metal or metalloid to those atoms.", "Electrons between the atoms, as in an electride, count as an atom's unless the density has a maximum there."], "structure": {"cell": {"a": 5.787, "c": 5.882}, "sites": [["Y", "2d", "1/3", "2/3", 0.1363], ["Pd", "1a", 0, 0, 0], ["Al", "6i", 0.1724, 0.8276, 0.6779]], "relaxed_in": "r²SCAN", "starting_structure": "a calculated one from the Alexandria database"}, "values": {"mean_charges_e": {"Y": 1.5, "Pd": -2.59, "Al": -0.07}, "mean_basin_volumes_Å3": {"Y": 16.4, "Pd": 28.6, "Al": 18.2}}, "ground_state": {"method": "r²SCAN", "program": "our DFT code", "energy_above_hull_meV_per_atom": 69, "magnetic_order": "none"}, "run_times": {"this_property": ["Our DFT code, r²SCAN single point with Bader charges (9 atoms, 675 k-points): 21 s on 4 vCPUs (AMD EPYC)."]}}